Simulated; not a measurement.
{"formula": "C14H18F6N2O2", "space_group": "P-1", "property": "band gap under pressure", "method": {"name": "r²SCAN+rVV10, from cells of slightly less and more volume with the shape and atoms relaxed, at 0 K", "program": "dft", "known_error": "In our tests of r²SCAN on nine mostly stiff crystals without moments, the gap's dE/d ln V was on average 1.0 eV from the measured one and its dE/dP 7 meV per GPa, though a soft crystal's error per GPa can be many times that."}, "notes": ["Its molecules, chains or layers are only weakly bound to one another, so the modulus, and any slope per GPa, is rough.", "The remaining notes are on the crystal's structure and ground state.", "In a crystal of molecules, the gap in r²SCAN+rVV10 was typically 35 to 45% narrower than by G₀W₀ in our tests."], "caution": "Some of these results are doubtful; see the notes after them.", "values": {"gap_slope_with_pressure_meV_per_GPa": -72.4, "gap_slope_with_log_volume_eV": 0.97, "least_direct_gap_slope_with_log_volume_eV": 0.93, "hydrostatic_bulk_modulus_GPa": 13.5}, "structure": {"cell": {"a": 6.483, "b": 6.689, "c": 9.236, "alpha": 100.49, "beta": 108.74, "gamma": 102.16}, "sites": [["C", "2i", 0.025, 0.5002, 0.0872], ["C", "2i", 0.1012, 0.9277, 0.6768], ["C", "2i", 0.1492, 0.5737, 0.7112], ["C", "2i", 0.1644, 0.3478, 0.1355], ["C", "2i", 0.199, 0.334, 0.3041], ["C", "2i", 0.1945, 0.5543, 0.8797], ["C", "2i", 0.3434, 0.9914, 0.6737], ["H", "2i", 0.0455, 0.4205, 0.6268], ["H", "2i", 0.0781, 0.1886, 0.0531], ["H", "2i", 0.1255, 0.6614, 0.162], ["H", "2i", 0.287, 0.2178, 0.3356], ["H", "2i", 0.2786, 0.4299, 0.894], ["H", "2i", 0.2953, 0.4894, 0.3888], ["H", "2i", 0.3117, 0.7036, 0.9643], ["H", "2i", 0.3067, 0.618, 0.691], ["H", "2i", 0.3315, 0.3993, 0.1284], ["O", "2i", -0.0008, 0.0624, 0.6755], ["N", "2i", 0.0212, 0.7276, 0.6804], ["F", "2i", 0.3675, 0.8628, 0.5546], ["F", "2i", 0.3951, 0.1887, 0.6595], ["F", "2i", 0.5013, 0.9882, 0.8109]], "relaxed_in": "r²SCAN+rVV10", "starting_structure": "a measured one from the Crystallography Open Database"}, "ground_state": {"method": "r²SCAN+rVV10", "program": "dft", "energy_above_hull_meV_per_atom": 253, "band_gap_eV": 4.58, "magnetic_order": "none"}, "notes_on_the_results": {"notes": ["With 2% less and more volume (steps of 0.02 in ln V), and the shape and atoms relaxed, the pressure changes by +0.30 and −0.24 GPa, which is a bulk modulus of 13.5 GPa. Each 1% of volume changes a by 0.52%, b by 0.15% and c by 0.18%, and the angles too.", "The r²SCAN+rVV10 gap changes by −20 meV when squeezed and by +19 meV when stretched, so dE/d ln V is 0.97 eV and dE/dP is −72.4 meV per GPa.", "The least direct gap changes by −19 meV when squeezed and by +18 meV when stretched, so its dE/d ln V is 0.93 eV and its dE/dP is −68.9 meV per GPa.", "A slope of under 1 eV in the volume is within the method's error, so even its sign is unsure.", "The remaining notes are on the crystal's structure and ground state.", "Its volume ends 5% smaller than in the measured structure from which it began. The calculation leaves out thermal and zero-point expansion."]}, "run_times": {"this_property": ["r²SCAN+rVV10 relaxation in a fixed cell, 11 runs (42 atoms, 120 k-points): from 27 s (4 steps) to 83 s (9 steps) on 16 vCPUs, summing to 8.9 min.", "r²SCAN+rVV10 single point with band energies, 3 runs (42 atoms, 36 k-points, bands at 78 k-points): 9 to 17 s each on 16 vCPUs, summing to 42 s.", "Together these used 2.6 vCPU-hours."]}}